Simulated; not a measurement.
{"formula": "AgIn3Ga", "space_group": "Cmce", "property": "orbital make-up of the electronic states", "method": {"name": "r²SCAN, with Löwdin's projections of the states", "program": "our DFT code", "known_error": "In our tests on 61 crystals, our DFT code and VASP agreed within 0.05 eV on a centre and 1 point on a share nine times in ten, but another choice of orbitals often changes a share by 10 to 60% of itself, and typically moves a centre by 0.1 eV, or by 0.3 for an early metal's d and 0.7 for a metal's p."}, "notes": ["Our DFT code projects the states on free atoms' orbitals, made orthogonal by Löwdin's method, and our own script averages over energy, so counts and shares are approximate.", "A shell's centre is the mean energy of the middle 80% of its filled states, over all its element's atoms, and its marks are the means around their 10% and 90% points. Its count includes its share of the bonds, so a formally empty shell has one too.", "Energies are from the Fermi level, and states are counted down to −12 eV, or −17 for In 5s, In 5p, Ga 4s and Ga 4p. A shell may have gaps between its marks, so its centre is a mean and needn't be a level. Weight in a distant band can pull a mark far out, and the centre too.", "Densities of states are of both spins, and are converged to about 5%, except beside narrow peaks and in dips. Those at the Fermi level are averaged over about 0.1 eV, so beside a steep edge they take in its tail.", "The rest of the states lies in shells that aren't named, such as most elements' outer s, or in no orbital, as between the atoms. Most metals' empty p shells aren't projected on, so their neighbours' counts and shares take in part of that weight.", "These states are calculated without spin–orbit coupling, which would split In 5p."], "structure": {"cell": {"a": 17.094, "b": 9.443, "c": 5.713}, "sites": [["Ag", "8e", 0.25, 0.2517, 0.25], ["In", "8d", 0.1817, 0, 0], ["In", "16g", 0.1059, 0.1572, 0.5091], ["Ga", "8f", 0, 0.1165, 0.1131]], "relaxed_in": "r²SCAN", "starting_structure": "a calculated one from the Alexandria database"}, "values": {"filled_shells": {"Ag 4d": {"electrons_per_atom": 9.8, "centre_eV": -5.42, "lower_mark_eV": -6.3, "upper_mark_eV": -4.4}, "In 5s": {"electrons_per_atom": 1.3, "centre_eV": -4.82, "lower_mark_eV": -8.5, "upper_mark_eV": -1.0}, "In 5p": {"electrons_per_atom": 1.8, "centre_eV": -3.59, "lower_mark_eV": -7.9, "upper_mark_eV": -0.6}, "Ga 4s": {"electrons_per_atom": 1.2, "centre_eV": -5.77, "lower_mark_eV": -9.3, "upper_mark_eV": -1.5}, "Ga 4p": {"electrons_per_atom": 1.9, "centre_eV": -3.46, "lower_mark_eV": -7.9, "upper_mark_eV": -0.6}}, "states_at_the_fermi_level_per_eV_per_atom": 0.38, "mean_states_per_eV_per_atom_in_ranges_from_the_fermi_level": {"−1.5 to 0 eV": 0.39, "−0.3 to 0 eV": 0.39, "0 to 0.3 eV": 0.38, "0 to 1.5 eV": 0.4}, "shares_at_the_fermi_level_percent": {"In 5p": 49, "In 5s": 20, "Ga 4p": 17, "Ga 4s": 5, "Ag 4d": 3, "the rest": 7}, "states_at_the_fermi_level_per_eV_per_atom_of_its_element": {"Ag 4d": 0.048, "In 5s": 0.12, "In 5p": 0.31, "Ga 4s": 0.097, "Ga 4p": 0.32}}, "ground_state": {"method": "r²SCAN", "program": "our DFT code", "energy_above_hull_meV_per_atom": 75, "magnetic_order": "none"}, "notes_on_the_results": {"notes": ["Within 1.5 eV of the Fermi level the density of states, per eV and atom and averaged over about 0.1 eV, is highest (0.43) at −0.45 eV. Within 1.5 eV of the Fermi level it is lowest (0.35) at −0.70 eV."]}, "run_times": {"this_property": ["Our DFT code, r²SCAN single point with density of states (20 atoms, 150 k-points, 768-point k-mesh for the density of states): 42 s on 16 vCPUs (AMD EPYC)."]}}